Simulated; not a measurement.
{"formula": "Mg3HfPd12", "space_group": "P4/mmm", "property": "electric field gradients and quadrupole couplings", "method": {"name": "r²SCAN", "program": "our DFT code", "known_error": "In our tests on 74 crystals, 83 quadrupole couplings of various elements lay typically 10% from the measured ones, and within 25% four times in five, though small ones can be far off."}, "notes": ["The gradients are for atoms at rest. Vzz is the tensor's principal value of largest size. A coupling is the size of eQVzz/h, for the isotope's tabulated quadrupole moment Q (Stone, IAEA, INDC(NDS)-0833, 2021). A site's number counts its element's sites in the structure's order.", "Spin–orbit coupling is left out, which can move the gradients at and beside Hf. In our tests it moved some heavy elements' by next to nothing, and Bi's in Bi₂Se₃ by over half."], "caution": "Some of these results are doubtful; see the notes after them.", "structure": {"cell": {"a": 3.959, "c": 15.688}, "sites": [["Mg", "1a", 0, 0, 0], ["Mg", "2g", 0, 0, 0.2477], ["Hf", "1b", 0, 0, 0.5], ["Pd", "1c", 0.5, 0.5, 0], ["Pd", "1d", 0.5, 0.5, 0.5], ["Pd", "2h", 0.5, 0.5, 0.2487], ["Pd", "4i", 0, 0.5, 0.124], ["Pd", "4i", 0, 0.5, 0.3746]], "relaxed_in": "r²SCAN", "starting_structure": "a calculated one from the Alexandria database"}, "values": {"sites": {"Mg1": {"Vzz_1e21_V_per_m2": -0.02}, "Mg2": {"Vzz_1e21_V_per_m2": 0.09, "asymmetry": 0.0, "Vzz_axis": "along c", "isotope": "25Mg", "quadrupole_coupling_size_MHz": 0.411, "highest_NQR_line_MHz": 0.123}, "Hf": {"Vzz_1e21_V_per_m2": -1.49, "asymmetry": 0.0, "isotope": "177Hf", "quadrupole_coupling_size_MHz": 122, "highest_NQR_line_MHz": 26.1}, "Pd1": {"Vzz_1e21_V_per_m2": -3.19, "asymmetry": 0.0, "isotope": "105Pd", "quadrupole_coupling_size_MHz": 50.8, "highest_NQR_line_MHz": 15.2}, "Pd2": {"Vzz_1e21_V_per_m2": -9.24, "asymmetry": 0.0, "isotope": "105Pd", "quadrupole_coupling_size_MHz": 148, "highest_NQR_line_MHz": 44.3}, "Pd3": {"Vzz_1e21_V_per_m2": -3.51, "asymmetry": 0.0, "isotope": "105Pd", "quadrupole_coupling_size_MHz": 56.0, "highest_NQR_line_MHz": 16.8}, "Pd4": {"Vzz_1e21_V_per_m2": -4.04, "asymmetry": 0.07, "isotope": "105Pd", "quadrupole_coupling_size_MHz": 64.5, "highest_NQR_line_MHz": 19.3}, "Pd5": {"Vzz_1e21_V_per_m2": -7.05, "asymmetry": 0.1, "isotope": "105Pd", "quadrupole_coupling_size_MHz": 113, "highest_NQR_line_MHz": 33.7}}}, "ground_state": {"method": "r²SCAN", "program": "our DFT code", "energy_above_hull_meV_per_atom": 10, "magnetic_order": "none"}, "notes_on_the_results": {"notes": ["At Mg2, a coarser mesh of k-points changes the gradient by 6%.", "The gradient at Pd1, Pd2, Pd3, Pd4 and Pd5 is what is left of large parts that cancel. In our repeats of gradients over 0.3 × 10²¹ V/m² that passed our other checks, our DFT code's and VASP's sizes differed by over a quarter at 3 of 36 sites of Pd and 12 of 55 of Pt.", "At Hf, Pd1, Pd2, Pd3, Pd4 and Pd5, a coarser mesh of k-points may change the gradient by up to a quarter, or by 0.04 × 10²¹ V/m² where it is small.", "At Mg1 the asymmetry comes out as 0.00, with Vzz along c, and 25Mg's coupling and highest NQR line as 0.09 and 0.027 MHz. Only Vzz is given as a value, and it shows only that the gradient is near zero, since in a metal so small a one may be mostly the k-mesh's noise."]}, "run_times": {"this_property": ["Our DFT code, r²SCAN single point with electric field gradients (16 atoms, 768 k-points): 30 s on 16 vCPUs (Intel Xeon).", "Our DFT code, r²SCAN single point with electric field gradients (16 atoms, 392 k-points): 45 s on 4 vCPUs (AMD EPYC).", "Together these used 11 vCPU-minutes."]}}